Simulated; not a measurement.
{"series": "Permittivity and gap: a (001) superlattice of rutile TiO₂ and another oxide, with 2 and 2 planes of cations in turn, stress-free", "what_changes": "that oxide", "about": "These values are gathered from the members' own records, and the series may have further members that aren't given here. A pair of members is compared in the methods that have both. The methods disagree on it if two put it in opposite orders, each by more than any stated margin, and it's otherwise too close to tell if one is within that margin. Signs are counted likewise. A percentage is null where the mean size is within the margin. Agreement between methods doesn't show that they're right.", "quantities": [{"quantity": "1000 over the static permittivity normal to the layers", "methods_and_checks": ["DFT in VASP at 0 K, in small ordered cells, from structures that the learned potential PET-MAD proposed. Each functional has its own relaxations. A ferroelectric cell's permittivity is that of one frozen domain. So a dopant or strain that makes it more polar can lower it here, and yet raise it at room temperature, by bringing the Curie point nearer. No such permittivity has a check against measurements. Of the checks against measurements that bear on such cells, r²SCAN+rVV10 passed 1 and missed 2, as the members' records say. None was of a superlattice. Undoped rutile TiO₂ is much too soft here. Its permittivity in r²SCAN+rVV10 is about 270 along a and 440 along c, against a measured 90 and 167 at room temperature, and 115 and 251 at 4 K (Samara and Peercy). So it probably turns polar too readily with strain or dopants. In PBEsol even the stress-free crystal distorts, by its vibration at (½, ½, ¼), which the real one doesn't."], "members": [{"member": "GeO₂", "r²SCAN+rVV10": 34.9, "PBEsol": 32.1, "LDA": 34.3}, {"member": "HfO₂", "note": "Its own record lists a doubt.", "r²SCAN+rVV10": 18.5, "PBEsol": 17.6, "LDA": 18.4}, {"member": "SiO₂", "note": "By formal charges, its ions' shifts give a polarisation in µC/cm² of 0 in r²SCAN+rVV10, 6.3 in PBEsol and 0 in the LDA. Its own record lists a doubt.", "r²SCAN+rVV10": 38.4, "PBEsol": 36.8, "LDA": 38.2}, {"member": "SnO₂", "r²SCAN+rVV10": 39.9, "PBEsol": 37.9, "LDA": 40.3}, {"member": "ZrO₂", "r²SCAN+rVV10": 16.3, "PBEsol": 15.8, "LDA": 17.0}], "agreement": {"margin": 0.5, "all methods": {"on_each_member's_sign": {"agree": 5, "disagree": 0}, "on_each_pair's_order": {"agree": 10, "disagree": 0}}, "PBEsol against r²SCAN+rVV10": {"on_each_member's_sign": {"agree": 5, "disagree": 0}, "on_each_pair's_order": {"agree": 10, "disagree": 0}, "mean_difference": -1.56, "mean_absolute_difference_as_percent_of_the_mean_size": 5.3, "mean_absolute_difference_in_changes_between_members_as_percent_of_their_mean_size": 8.5}, "LDA against r²SCAN+rVV10": {"on_each_member's_sign": {"agree": 5, "disagree": 0}, "on_each_pair's_order": {"agree": 10, "disagree": 0}, "mean_difference": 0.04, "mean_absolute_difference_as_percent_of_the_mean_size": 1.4, "mean_absolute_difference_in_changes_between_members_as_percent_of_their_mean_size": 4.8}}}, {"quantity": "1000 over the mean static permittivity", "methods_and_checks": ["DFT in VASP at 0 K, in small ordered cells, from structures that the learned potential PET-MAD proposed. Each functional has its own relaxations. A ferroelectric cell's permittivity is that of one frozen domain. So a dopant or strain that makes it more polar can lower it here, and yet raise it at room temperature, by bringing the Curie point nearer. No such permittivity has a check against measurements. Of the checks against measurements that bear on such cells, r²SCAN+rVV10 passed 1 and missed 2, as the members' records say. None was of a superlattice. Undoped rutile TiO₂ is much too soft here. Its permittivity in r²SCAN+rVV10 is about 270 along a and 440 along c, against a measured 90 and 167 at room temperature, and 115 and 251 at 4 K (Samara and Peercy). So it probably turns polar too readily with strain or dopants. In PBEsol even the stress-free crystal distorts, by its vibration at (½, ½, ¼), which the real one doesn't."], "members": [{"member": "GeO₂", "r²SCAN+rVV10": 11.5, "PBEsol": 3.9, "LDA": 8.3}, {"member": "HfO₂", "note": "Its own record lists a doubt.", "r²SCAN+rVV10": 9.9, "PBEsol": 13.2, "LDA": 10.0}, {"member": "SiO₂", "note": "By formal charges, its ions' shifts give a polarisation in µC/cm² of 0 in r²SCAN+rVV10, 6.3 in PBEsol and 0 in the LDA. Its own record lists a doubt.", "r²SCAN+rVV10": 6.1, "PBEsol": 3.7}, {"member": "SnO₂", "r²SCAN+rVV10": 15.0, "PBEsol": 12.3, "LDA": 18.0}, {"member": "ZrO₂", "r²SCAN+rVV10": 13.1, "PBEsol": 14.9, "LDA": 11.7}]}, {"quantity": "the permittivity between fields of ±1 MV/cm normal to the layers", "methods_and_checks": ["DFT in VASP at 0 K, in small ordered cells, from structures that the learned potential PET-MAD proposed. Each functional has its own relaxations. Of the checks against measurements that bear on such cells, r²SCAN+rVV10 passed none and missed 1, as the members' records say. None was of a superlattice."], "members": [{"member": "GeO₂", "r²SCAN+rVV10": 28.8, "PBEsol": 31.1, "LDA": 29.2}, {"member": "HfO₂", "note": "Its own record lists a doubt.", "r²SCAN+rVV10": 54.0, "PBEsol": 56.8, "LDA": 54.2}, {"member": "SiO₂", "note": "Its own record lists a doubt.", "r²SCAN+rVV10": 26.0, "PBEsol": 27.2, "LDA": 26.2}, {"member": "SnO₂", "r²SCAN+rVV10": 25.0, "PBEsol": 26.3, "LDA": 24.8}, {"member": "ZrO₂", "r²SCAN+rVV10": 61.7, "PBEsol": 63.2, "LDA": 60.0}], "agreement": {"margin": 1.8, "all methods": {"on_each_member's_sign": {"agree": 5, "disagree": 0}, "on_each_pair's_order": {"agree": 9, "disagree": 0, "too_close_to_tell": 1}}, "PBEsol against r²SCAN+rVV10": {"on_each_member's_sign": {"agree": 5, "disagree": 0}, "on_each_pair's_order": {"agree": 9, "disagree": 0, "too_close_to_tell": 1}, "mean_difference": 1.82, "mean_absolute_difference_as_percent_of_the_mean_size": 4.7, "mean_absolute_difference_in_changes_between_members_as_percent_of_their_mean_size": 4.1}, "LDA against r²SCAN+rVV10": {"on_each_member's_sign": {"agree": 5, "disagree": 0}, "on_each_pair's_order": {"agree": 9, "disagree": 0, "too_close_to_tell": 1}, "mean_difference": -0.22, "mean_absolute_difference_as_percent_of_the_mean_size": 1.4, "mean_absolute_difference_in_changes_between_members_as_percent_of_their_mean_size": 4.5}}}, {"quantity": "the gap, in eV", "methods_and_checks": ["DFT in VASP at 0 K, in small ordered cells, from structures that the learned potential PET-MAD proposed. Each functional has its own relaxations, but for the hybrids and any G₀W₀, which are on the r²SCAN+rVV10 structures. Of the checks against measurements that bear on such cells, HSE06 passed 1 and missed none, as the members' records say. None was of a superlattice."], "members": [{"member": "GeO₂", "r²SCAN+rVV10": 1.95, "PBEsol": 1.47, "LDA": 1.43, "HSE06": 3.29, "dielectric-dependent hybrid": 3.14}, {"member": "HfO₂", "note": "Its own record lists a doubt.", "r²SCAN+rVV10": 2.75, "PBEsol": 2.43, "LDA": 2.37, "HSE06": 4.0, "dielectric-dependent hybrid": 3.92}, {"member": "SiO₂", "note": "Its own record lists a doubt.", "r²SCAN+rVV10": 2.02, "PBEsol": 1.6, "LDA": 1.52, "HSE06": 3.35, "dielectric-dependent hybrid": 3.3}, {"member": "SnO₂", "r²SCAN+rVV10": 2.22, "PBEsol": 1.74, "LDA": 1.72, "HSE06": 3.52, "dielectric-dependent hybrid": 3.43}, {"member": "ZrO₂", "r²SCAN+rVV10": 2.78, "PBEsol": 2.43, "LDA": 2.35, "HSE06": 4.0, "dielectric-dependent hybrid": 3.89}], "agreement": {"margin": 0.02, "all methods": {"on_each_member's_sign": {"agree": 5, "disagree": 0}, "on_each_pair's_order": {"agree": 9, "disagree": 1}}, "PBEsol against r²SCAN+rVV10": {"on_each_member's_sign": {"agree": 5, "disagree": 0}, "on_each_pair's_order": {"agree": 9, "disagree": 0, "too_close_to_tell": 1}, "mean_difference": -0.41, "mean_absolute_difference_as_percent_of_the_mean_size": 17.5, "mean_absolute_difference_in_changes_between_members_as_percent_of_their_mean_size": 18.8}, "LDA against r²SCAN+rVV10": {"on_each_member's_sign": {"agree": 5, "disagree": 0}, "on_each_pair's_order": {"agree": 9, "disagree": 0, "too_close_to_tell": 1}, "mean_difference": -0.466, "mean_absolute_difference_as_percent_of_the_mean_size": 19.9, "mean_absolute_difference_in_changes_between_members_as_percent_of_their_mean_size": 14.6}, "HSE06 against r²SCAN+rVV10": {"on_each_member's_sign": {"agree": 5, "disagree": 0}, "on_each_pair's_order": {"agree": 9, "disagree": 0, "too_close_to_tell": 1}, "mean_difference": 1.29, "mean_absolute_difference_as_percent_of_the_mean_size": 54.9, "mean_absolute_difference_in_changes_between_members_as_percent_of_their_mean_size": 13.4}, "dielectric-dependent hybrid against r²SCAN+rVV10": {"on_each_member's_sign": {"agree": 5, "disagree": 0}, "on_each_pair's_order": {"agree": 9, "disagree": 1}, "mean_difference": 1.19, "mean_absolute_difference_as_percent_of_the_mean_size": 50.9, "mean_absolute_difference_in_changes_between_members_as_percent_of_their_mean_size": 15.9}}}]}